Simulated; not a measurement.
{"formula": "HfSnO4", "space_group": "I-4m2", "property": "infrared spectrum", "method": {"name": "r²SCAN, from the harmonic vibrations at Γ and the Born charges", "program": "dft", "known_error": "In our tests of r²SCAN on 200 measured infrared and Raman lines of 41 crystals, half of the frequencies were within 1.6% and nine in ten within 7%, soft ones worst, but no intensity was compared with a measurement."}, "notes": ["By symmetry, the optical modes are 2A1, seen in Raman spectra alone; and 3B2 + 5E, seen in both Raman and infrared spectra.", "Only a few kinds of bond are examined in naming a mode's motion, so it may also stretch others.", "The lines are at their harmonic, transverse frequencies. Stability away from Γ wasn't calculated. Intensities are areas, averaged over directions and for a mole of the formula as it's written. A relative one has the largest as 100, and is null where symmetry forbids the line. Brackets give the direction of the field that is absorbed. Only the main shares of the kinetic energy are given.", "The values leave out spin–orbit coupling.", "The remaining notes are on the crystal's structure and ground state.", "The gap in r²SCAN is typically 20 to 30% too narrow, by our tests."], "values": {"infrared_active_lines": 8, "strongest_line_cm-1": 539, "its_intensity_km_per_mol": 3098, "total_intensity_km_per_mol": 5442, "highest_polar_longitudinal_frequency_cm-1": 763, "lines": [{"frequency_cm-1": 132, "symmetry": "E (⊥ c)", "relative_intensity": 0, "raman_active": true, "kinetic_energy": "Sn 47%, Hf 38%, O 15%"}, {"frequency_cm-1": 193, "symmetry": "E (⊥ c)", "relative_intensity": 0, "raman_active": true, "kinetic_energy": "O 88%"}, {"frequency_cm-1": 258, "symmetry": "B2 (∥ c)", "relative_intensity": 0, "raman_active": true, "kinetic_energy": "Sn 52%, Hf 46%"}, {"frequency_cm-1": 273, "symmetry": "E (⊥ c)", "relative_intensity": 24, "raman_active": true, "kinetic_energy": "O 88%"}, {"frequency_cm-1": 401, "symmetry": "B2 (∥ c)", "relative_intensity": 49, "raman_active": true, "kinetic_energy": "O 81%", "motion": "stretches Hf–O and Sn–O"}, {"frequency_cm-1": 510, "symmetry": "A1", "relative_intensity": null, "raman_active": true, "kinetic_energy": "O 100%", "motion": "stretches Hf–O and Sn–O"}, {"frequency_cm-1": 534, "symmetry": "B2 (∥ c)", "relative_intensity": 0, "raman_active": true, "kinetic_energy": "O 99%", "motion": "stretches Sn–O"}, {"frequency_cm-1": 539, "symmetry": "E (⊥ c)", "relative_intensity": 100, "raman_active": true, "kinetic_energy": "O 93%", "motion": "stretches Hf–O"}, {"frequency_cm-1": 539, "symmetry": "A1", "relative_intensity": null, "raman_active": true, "kinetic_energy": "O 100%", "motion": "stretches Sn–O and Hf–O"}, {"frequency_cm-1": 721, "symmetry": "E (⊥ c)", "relative_intensity": 0, "raman_active": true, "kinetic_energy": "O 97%", "motion": "stretches Sn–O"}]}, "structure": {"cell": {"a": 3.962, "c": 10.615}, "sites": [["Hf", "2a", 0, 0, 0], ["Sn", "2c", 0, 0.5, 0.25], ["O", "4e", 0, 0, 0.202], ["O", "4f", 0, 0.5, 0.0521]], "relaxed_in": "r²SCAN", "starting_structure": "a calculated one from the Alexandria database"}, "ground_state": {"method": "r²SCAN", "program": "dft", "energy_above_hull_meV_per_atom": 75, "magnetic_order": "none"}, "notes_on_the_results": {"notes": ["The Born charges, as means over directions and each element's atoms, are 5.00 for Hf, 4.16 for Sn and −2.29 for O. A line's dipole needn't follow from the mean Born charges, since their principal values run from −4.10 to −1.06 for O.", "The remaining notes are on the crystal's structure and ground state.", "Another structure of this formula, one from Alexandria in space group I4_1md, lies 26 meV per atom below the crystal."]}, "run_times": {"this_property": ["r²SCAN DFPT Γ-point phonons, permittivity and Born charges with their ground state (6 atoms, 128 k-points, further k-points of its own for the field's response): 40 s on 4 vCPUs (AMD EPYC)."]}}